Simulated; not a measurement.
{"formula": "NiPt3Zn2", "space_group": "P4/mmm", "property": "Bader charges", "method": {"name": "r²SCAN, with Bader's analysis of the density", "program": "our DFT code", "known_error": "In our tests on over 100 crystals, our DFT code's and VASP's mean charges of an element differed by 0.01 e in the median, and by about 0.3 e at most, in perchlorates, where our DFT code's match a calculation with all the electrons."}, "notes": ["Sites are numbered by element in the order of the structure's list, and are given only where an element's atoms differ by 0.05 e or more.", "A Bader charge is not an oxidation state: in a salt it's usually smaller, and in an alloy it also counts how the atoms share the space.", "Our own script averages the atoms' charges, and gives any maximum of the density on a bond between two like atoms of a non-metal or metalloid to those atoms.", "Electrons between the atoms, as in an electride, count as an atom's unless the density has a maximum there.", "The values leave out spin–orbit coupling.", "The remaining notes are on the crystal's structure and ground state.", "r²SCAN can give a metal moments that are too large, or that the real one lacks, and can choose the wrong order."], "caution": "The crystal's structure or ground state is in some doubt; see the notes after the results.", "structure": {"cell": {"a": 3.093, "c": 8.658}, "sites": [["Ni", "1a", 0, 0, 0], ["Pt", "1d", 0.5, 0.5, 0.5], ["Pt", "2h", 0.5, 0.5, 0.1605], ["Zn", "2g", 0, 0, 0.3272]], "relaxed_in": "r²SCAN", "starting_structure": "a calculated one from the Alexandria database"}, "values": {"mean_charges_e": {"Ni": 0.45, "Pt": -0.6, "Zn": 0.68}, "charges_of_unlike_sites_e": {"Pt1": -0.67, "Pt2": -0.57}, "mean_basin_volumes_Å3": {"Ni": 9.8, "Pt": 17.8, "Zn": 9.9}}, "ground_state": {"method": "r²SCAN", "program": "our DFT code", "energy_above_hull_meV_per_atom": 49, "magnetic_order": "antiferromagnetic", "kind_of_order_is_decided_in_this_method": false}, "notes_on_the_results": {"notes": ["The remaining notes are on the crystal's structure and ground state.", "The magnetic order is undecided, since the lowest states are too close to rank with confidence."]}, "run_times": {"this_property": ["Our DFT code, r²SCAN single point with Bader charges (12 atoms, 484 k-points, spin-polarised): 20 s on 16 vCPUs (AMD EPYC)."]}}